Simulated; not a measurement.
{"formula": "Mg2As2O5", "space_group": "P-1", "property": "band gap under pressure", "method": {"name": "r²SCAN, from cells of slightly less and more volume with the shape and atoms relaxed, at 0 K", "program": "dft", "known_error": "In our tests of r²SCAN on nine mostly stiff crystals without moments, the gap's dE/d ln V was on average 1.0 eV from the measured one and its dE/dP 7 meV per GPa, though a soft crystal's error per GPa can be many times that."}, "notes": ["The remaining notes are on the crystal's structure and ground state.", "The gap in r²SCAN is typically 20 to 30% too narrow, by our tests."], "structure": {"cell": {"a": 6.22, "b": 9.055, "c": 9.217, "alpha": 68.06, "beta": 82.18, "gamma": 79.68}, "sites": [["Mg", "2i", 0.1, 0.4102, 0.1546], ["Mg", "2i", 0.1692, 0.7469, 0.5324], ["Mg", "2i", 0.3433, 0.0923, 0.3711], ["Mg", "2i", 0.3945, 0.6041, 0.8504], ["As", "2i", 0.1149, 0.9637, 0.7506], ["As", "2i", 0.2346, 0.7232, 0.1677], ["As", "2i", 0.2773, 0.2163, 0.9833], ["As", "2i", 0.2914, 0.3879, 0.4892], ["O", "2i", 0.1185, 0.7569, 0.772], ["O", "2i", 0.1199, 0.9576, 0.3616], ["O", "2i", 0.1278, 0.3216, 0.3892], ["O", "2i", 0.1735, 0.4271, 0.9109], ["O", "2i", 0.2283, 0.6096, 0.3799], ["O", "2i", 0.3265, 0.5641, 0.0969], ["O", "2i", 0.334, 0.0047, 0.6049], ["O", "2i", 0.3856, 0.2364, 0.1448], ["O", "2i", 0.4632, 0.6546, 0.6127], ["O", "2i", 0.4879, 0.7955, 0.1491]], "relaxed_in": "r²SCAN", "starting_structure": "a guess, made by putting other elements into another crystal's structure, and relaxing or resizing it with learned potentials"}, "values": {"gap_slope_with_pressure_meV_per_GPa": -53.1, "gap_slope_with_log_volume_eV": 2.58, "least_direct_gap_slope_with_log_volume_eV": 3.44, "hydrostatic_bulk_modulus_GPa": 48.7}, "ground_state": {"method": "r²SCAN", "program": "dft", "energy_above_hull_meV_per_atom": 0, "band_gap_eV": 3.43, "magnetic_order": "none"}, "notes_on_the_results": {"notes": ["With 2% less and more volume (steps of 0.02 in ln V), and the shape and atoms relaxed, the pressure changes by +1.04 and −0.91 GPa, which is a bulk modulus of 48.7 GPa. Each 1% of volume changes a by 0.16%, b by 0.63% and c by 0.45%, and the angles too.", "The r²SCAN gap changes by −53 meV when squeezed and by +51 meV when stretched, so dE/d ln V is 2.58 eV and dE/dP is −53.1 meV per GPa.", "The least direct gap changes by −76 meV when squeezed and by +61 meV when stretched, so its dE/d ln V is 3.44 eV and its dE/dP is −70.6 meV per GPa."]}, "run_times": {"this_property": ["r²SCAN relaxation in a fixed cell, 9 runs (36 atoms, 80 k-points): from 35 s (3 steps) to 2.5 min (6 steps) on 16 vCPUs, summing to 13 min.", "r²SCAN single point with band energies, 3 runs (36 atoms, 24 k-points): from 15 s (bands at 80 k-points) to 49 s (bands at 79 k-points) on 16 vCPUs, summing to 82 s.", "Together these used 3.7 vCPU-hours."]}}